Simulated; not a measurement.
{"conductor": "CuAl2 (θ phase)", "space_group": "I4/mcm (140)", "shape": "a free-standing (100) film with both faces ending in Al that, as cut, lies 1.09 Å above the next layer, of Al", "atoms_in_the_bare_cut's_repeat": "Al16Cu6", "cover_on_the_upper_face": "F", "nominal_thickness_nm_at_r²SCAN's_lattice": 1.1, "series": ["The (100) films of CuAl2 (θ phase) with both faces ending in Al that, as cut, lies 1.09 Å above the next layer, of Al, with F on the upper face", "Covers on the 1.10 nm (100) film of CuAl2 (θ phase) with both faces ending in Al that, as cut, lies 1.09 Å above the next layer, of Al"], "about": "The ballistic conductance counts the channels that are open along the current, with the atoms at rest. It's the most that this perfect periodic structure could pass, with ideal contacts, and isn't a resistivity: a real line conducts far less once it's longer than a mean free path, and roughness can scatter its surface's states most.", "method": "Plane-wave PAW DFT in VASP, in r²SCAN, PBEsol and RPBE, at 450 eV, with the datasets F, Al and Cu, about 13 Å of vacuum and no dipole correction. The structure is r²SCAN's, and in PBEsol and RPBE it's scaled evenly to that method's own bulk volume, without being relaxed again. The self-consistent run, which gives the work function, has a Gaussian smearing of 0.06 eV, and k-points that span 60 Å or more. In its fixed potential we took the bands and their slopes at 80 k-points in r²SCAN. Our own script then continued each level linearly across its cell of that mesh, found the chemical potential at 300 K, and averaged the number of open channels over the electrons' energies. The bulk's values are calculated likewise, along the same direction. The nominal thickness is that of a layer that holds the conductor's atoms at the bulk's mean volume for an atom. The adsorption energy is over the bare film and half of a molecule of F2, at 0 K and with no zero-point energy, so a negative one binds. 1 fΩ m² is 10⁻¹⁵ Ω m², and one quantum is 77.5 µS.", "structure_found_by": "It's a flat cut through the crystal. It keeps r²SCAN's bulk lattice along its plane, in the shortest repeat. PBEsol relaxed all its atoms, both as cut and from a shaken start with no symmetry. The shaken one ended no lower, to within 7 meV, so r²SCAN then relaxed the other. Longer repeats and other packings weren't searched, so it needn't be the lowest form, and a real film might reconstruct or break up. One F atom in each repeat was then set on the upper face at 6 places in turn, and the whole film was shaken and relaxed in PBEsol. Those ended up to 0.32 eV apart, and r²SCAN relaxed the lowest, in any symmetry that it nearly had and that cost it no energy. It did the same for the next that was over 0.02 eV higher, and this is the lower of the two. Other coverages, other orders and starts beneath the face weren't tried. The cover has one atom in each repeat of the bare film, or 3.5 per nm². It's perfectly ordered, so it changes the bands but scatters nothing. Its atoms lie 4.8 Å apart, in rows that are 6.0 Å apart and run at 0° to [001] and 90° to [010]. r²SCAN's relaxation has 0.1 eV of smearing, and k-points that span 40 Å or more. With those it also tried a start with parallel moments and one with mixed signs. No moment of 0.1 μB stayed that lowers the cell by 3 meV, so the final runs start with no spin.", "tests": "Our sums gave free electrons' exact conductance within 1% in one, two and three dimensions, but they can miscount at a node or a small gap, usually upwards, unless the mesh there is very fine. Several metals' bulk conductances are within about 1% of those that a second code, our DFT code, gave by another method, and CoSi's and CuAl2's within 3%. A finer mesh moved most tested bulks' by at most about 1%. In seven films, of Cu, Ru, Mo, NiAl, MoP, CoSi and NbAs, a cutoff of 600 eV, 5 Å more vacuum, denser k-points or a finer mesh for the bands moved r²SCAN's conductance by at most 1.1%, its excess energy by 0.4% and its work function by 0.03 eV (0.7%). ", "lab_check": "The conductance hasn't been checked against measurements. The work functions missed our check, on 24 clean faces of ten elements, in films of 1.5 nm or more, against Derry, Kern and Worth's recommended values (as arXiv:1902.07811 quotes them). On average r²SCAN's were 0.28 eV (5.9%) off, PBEsol's 0.20 eV (4.2%) and RPBE's 0.41 eV (8.7%), mostly too low, where our mark was 5%. Their changes between faces were 38 to 43% off, against a mark of 35%, though about 89% had the right sign.", "doubts": ["Some of these results are doubtful; see the notes after them."], "results": {"r²SCAN": {"ballistic_conductance_along": {"[001]": {"in_quanta_of_2e2_over_h_per_nm_of_width": 12.1, "per_area_of_the_cross_section_per_fOhm_m2": 0.853, "the_bulk's_per_fOhm_m2": 1.11, "over_the_bulk's": 0.765, "over_the_bare_film's": 0.91, "quanta_with_the_chemical_potential_shifted_by_eV": {"-0.2": 12.4, "-0.1": 12.4, "+0.1": 10.9, "+0.2": 10.5}, "conductivity_over_the_bulk's_if_all_states_had_one_lifetime": 0.595}, "[010]": {"in_quanta_of_2e2_over_h_per_nm_of_width": 10.1, "per_area_of_the_cross_section_per_fOhm_m2": 0.713, "the_bulk's_per_fOhm_m2": 0.928, "over_the_bulk's": 0.768, "over_the_bare_film's": 0.868, "quanta_with_the_chemical_potential_shifted_by_eV": {"-0.2": 9.44, "-0.1": 10.2, "+0.1": 9.45, "+0.2": 9.8}, "conductivity_over_the_bulk's_if_all_states_had_one_lifetime": 0.597}}, "density_of_states_at_the_chemical_potential_per_eV_and_atom_of_the_conductor": 0.342, "the_bulk's_density_of_states": 0.309, "mean_of_the_two_faces'_work_functions_eV": 4.96, "adsorption_energy_eV_per_atom": -4.73}, "PBEsol": {"lengths_scaled_by": 1.0025, "ballistic_conductance_along": {"[001]": {"in_quanta_of_2e2_over_h_per_nm_of_width": 12.5, "per_area_of_the_cross_section_per_fOhm_m2": 0.879, "the_bulk's_per_fOhm_m2": 1.14, "over_the_bulk's": 0.769, "over_the_bare_film's": 0.868, "quanta_with_the_chemical_potential_shifted_by_eV": {"-0.2": 12.7, "-0.1": 12.9, "+0.1": 11.4, "+0.2": 10.9}, "conductivity_over_the_bulk's_if_all_states_had_one_lifetime": 0.613}, "[010]": {"in_quanta_of_2e2_over_h_per_nm_of_width": 10.4, "per_area_of_the_cross_section_per_fOhm_m2": 0.729, "the_bulk's_per_fOhm_m2": 0.954, "over_the_bulk's": 0.763, "over_the_bare_film's": 0.815, "quanta_with_the_chemical_potential_shifted_by_eV": {"-0.2": 9.98, "-0.1": 10.4, "+0.1": 10.1, "+0.2": 10.2}, "conductivity_over_the_bulk's_if_all_states_had_one_lifetime": 0.597}}, "density_of_states_at_the_chemical_potential_per_eV_and_atom_of_the_conductor": 0.352, "the_bulk's_density_of_states": 0.327, "mean_of_the_two_faces'_work_functions_eV": 4.9, "adsorption_energy_eV_per_atom": -4.38}, "RPBE": {"lengths_scaled_by": 1.0202, "ballistic_conductance_along": {"[001]": {"in_quanta_of_2e2_over_h_per_nm_of_width": 12.6, "per_area_of_the_cross_section_per_fOhm_m2": 0.87, "the_bulk's_per_fOhm_m2": 1.13, "over_the_bulk's": 0.771, "over_the_bare_film's": 0.87, "quanta_with_the_chemical_potential_shifted_by_eV": {"-0.2": 12.6, "-0.1": 12.9, "+0.1": 11.5, "+0.2": 10.9}, "conductivity_over_the_bulk's_if_all_states_had_one_lifetime": 0.615}, "[010]": {"in_quanta_of_2e2_over_h_per_nm_of_width": 10.6, "per_area_of_the_cross_section_per_fOhm_m2": 0.729, "the_bulk's_per_fOhm_m2": 0.943, "over_the_bulk's": 0.774, "over_the_bare_film's": 0.828, "quanta_with_the_chemical_potential_shifted_by_eV": {"-0.2": 9.88, "-0.1": 10.4, "+0.1": 10.3, "+0.2": 9.93}, "conductivity_over_the_bulk's_if_all_states_had_one_lifetime": 0.598}}, "density_of_states_at_the_chemical_potential_per_eV_and_atom_of_the_conductor": 0.363, "the_bulk's_density_of_states": 0.335, "mean_of_the_two_faces'_work_functions_eV": 4.81, "adsorption_energy_eV_per_atom": -4.41}}, "agreement_on_the_conductance_per_area": {"[001]": {"range_across_methods_as_percent_of_their_mean": 3, "it_is": "below the bulk's in every method"}, "[010]": {"range_across_methods_as_percent_of_their_mean": 2, "it_is": "below the bulk's in every method"}}, "inside_the_film": {"about": "In r²SCAN. The shares of the conductance along [001] weigh each state by its projections on the atoms' spheres, which favour d orbitals.", "layers": 11, "spacings_of_the_top_layers_in_the_bulk_and_here_A": [[1.089, 0.968], [0.954, 0.766], [0.954, 1.101]], "the_cover": {"atoms_per_nm2": 3.5, "height_over_the_conductor's_highest_atom_A": 1.62, "bonds_within_1.25_times_its_shortest_A": {"Al": [1.66]}, "percent_of_the_conductance": 0.9}, "percent_of_the_conductance_by_layer_from_the_top": [["Al2", 6.3], ["Al2", 6.6], ["Cu2", 15.5], ["Al2", 5.1], ["Al2", 6.0], ["Cu2", 15.5], ["Al2", 6.1], ["Al2", 6.2], ["Cu2", 17.1], ["Al2", 7.5], ["Al2", 7.1]]}, "structure_in_r²SCAN": {"repeat_A": [[4.7938, 0.0, 0.0], [0.0, 5.995, 0.0]], "currents'_directions": {"[001]": [1.0, 0.0, 0.0], "[010]": [0.0, -1.0, 0.0]}, "atoms_A": [["Al", 4.802, 0.872, 7.674], ["Al", 2.406, 4.901, 7.694], ["Al", 2.406, 1.976, 8.465], ["Al", 4.802, 3.861, 8.477], ["Cu", 3.603, 5.921, 9.686], ["Cu", 6.002, 5.921, 9.686], ["Al", 2.406, 3.853, 10.481], ["Al", 4.802, 1.994, 10.482], ["Al", 4.802, 4.975, 11.675], ["Al", 2.406, 0.897, 11.666], ["Cu", 6.002, 2.941, 12.529], ["Cu", 3.603, 2.941, 12.529], ["Al", 4.802, 0.925, 13.547], ["Al", 2.406, 4.986, 13.554], ["Al", 2.406, 1.979, 14.532], ["Al", 4.802, 3.991, 14.531], ["Cu", 3.609, 5.999, 15.632], ["Cu", 5.996, 5.999, 15.632], ["Al", 2.406, 3.937, 16.345], ["Al", 4.802, 2.104, 16.452], ["Al", 4.802, 4.694, 17.423], ["Al", 2.406, 1.456, 17.31], ["F", 0.009, 5.084, 19.041]]}, "notes_on_the_results": {"doubts": ["An atom moved by 0.7 Å from the bare film, so this has partly rebuilt itself, and may no longer have the named faces or the crystal's packing."]}, "run_times": ["r²SCAN relaxation of a bulk crystal, in VASP, 4 runs (1 to 6 atoms): 12 to 274 s each on 16 vCPUs (AMD EPYC).", "r²SCAN bands of a bulk crystal, in VASP (6 atoms): 454 s on 32 vCPUs (AMD EPYC).", "PBEsol relaxation of a bulk crystal, in VASP, 4 runs (1 to 6 atoms): 6 to 126 s each on 16 vCPUs (AMD EPYC).", "PBEsol bands of a bulk crystal, in VASP (6 atoms): 163 s on 32 vCPUs (AMD EPYC).", "RPBE relaxation of a bulk crystal, in VASP, 4 runs (1 to 6 atoms): 6 to 134 s each on 16 vCPUs (AMD EPYC).", "RPBE bands of a bulk crystal, in VASP (6 atoms): 176 s on 32 vCPUs (Intel Xeon).", "PBEsol relaxation of a film, in VASP, 10 runs (22 to 23 atoms): 227 to 1,715 s each on 32 vCPUs (AMD EPYC, Intel Xeon).", "r²SCAN relaxation of a film, in VASP, 3 runs (22 to 23 atoms): 525 to 2,620 s each on 32 vCPUs (AMD EPYC).", "r²SCAN single point of a film, in VASP, 7 runs (22 to 23 atoms): 546 to 1,429 s each on 32 vCPUs (AMD EPYC, Intel Xeon).", "r²SCAN bands of a film, in VASP, 2 runs (22 to 23 atoms): 1,204 to 2,471 s each on 32 vCPUs (AMD EPYC).", "r²SCAN single point of a bulk crystal, in VASP, 2 runs (1 to 6 atoms): 20 to 670 s each on 16 vCPUs (AMD EPYC, Intel Xeon).", "PBEsol bands of a film, in VASP, 2 runs (22 to 23 atoms): 560 to 561 s each on 32 vCPUs (AMD EPYC, Intel Xeon).", "PBEsol single point of a bulk crystal, in VASP, 2 runs (1 to 6 atoms): 5 to 186 s each on 16 vCPUs (AMD EPYC, Intel Xeon).", "RPBE bands of a film, in VASP, 2 runs (22 to 23 atoms): 736 to 762 s each on 32 vCPUs (AMD EPYC).", "RPBE single point of a bulk crystal, in VASP, 2 runs (1 to 6 atoms): 37 to 221 s each on 16 vCPUs (AMD EPYC).", "PBEsol relaxation of a film, in VASP, which ended unfinished, 2 runs (23 atoms): 2,183 to 2,602 s each on 32 vCPUs (AMD EPYC).", "r²SCAN relaxation of a molecule, in VASP, 2 runs (2 atoms): 22 to 31 s each on 16 vCPUs (AMD EPYC).", "r²SCAN single point of a molecule, in VASP (2 atoms): 42 s on 16 vCPUs (AMD EPYC).", "PBEsol single point of a film, in VASP (22 atoms): 187 s on 32 vCPUs (AMD EPYC).", "PBEsol relaxation of a molecule, in VASP, 2 runs (2 atoms): 6 to 47 s each on 16 vCPUs (AMD EPYC).", "PBEsol single point of a molecule, in VASP (2 atoms): 12 s on 16 vCPUs (AMD EPYC).", "RPBE single point of a film, in VASP (22 atoms): 163 s on 32 vCPUs (AMD EPYC).", "RPBE relaxation of a molecule, in VASP, 2 runs (2 atoms): 8 to 17 s each on 16 vCPUs (AMD EPYC).", "RPBE single point of a molecule, in VASP (2 atoms): 12 s on 16 vCPUs (AMD EPYC)."]}